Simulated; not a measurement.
{"formula": "YScZn3", "space_group": "C2/m", "property": "relaxed structure and formation energy", "method": {"name": "r²SCAN", "program": "dft", "known_error": "On alloys and other crystals with few anions or none in our tests, it missed measured formation enthalpies by 0.05 eV per atom and volumes by 1.5% on average. Its competing phases and elements may have used any of our builds. Put on one zero, their energies agreed within 0.13 meV per atom in nine of ten, but about one magnetic run in fifty ended in another state."}, "notes": ["The hull is built from a list of measured and predicted phases of these elements, in the same method. Most of those were relaxed by a learned potential and then loosely by DFT, which in a few left the potential's cell as it was.", "In our tests the cohesive energies of 22 transition metals missed by 0.4 eV per atom on average, and a compound carries its elements' errors in proportion.", "The states at the Fermi level are averaged over about 0.1 eV.", "A label such as Zn1 counts that element's sites, in the structure's order.", "The formation energy is relative to hcp Y (ferromagnetic in r²SCAN, unlike the real metal; the moments lower that metal by about 40 meV per Y atom), hcp Sc (ferromagnetic in r²SCAN, unlike the real metal; the moments lower that metal by about 40 meV per Sc atom) and hcp Zn.", "Our list of phases has no other structure of this formula, so none was compared."], "structure": {"cell": {"a": 17.163, "b": 4.304, "c": 5.435, "beta": 103.03}, "sites": [["Y", "4i", 0.0715, 0, 0.3038], ["Sc", "4i", 0.2764, 0, 0.3205], ["Zn", "4i", 0.1469, 0, 0.8569], ["Zn", "4i", 0.3241, 0, 0.8528], ["Zn", "4i", 0.4439, 0, 0.2418]], "relaxed_in": "r²SCAN", "before_relaxation": {"source": "a calculated one from the Alexandria database", "space_group": "C2/m", "cell": {"a": 17.138, "b": 4.369, "c": 5.467, "beta": 102.8}, "sites": [["Y", "4i", 0.0721, 0, 0.3032], ["Sc", "4i", 0.2769, 0, 0.3239], ["Zn", "4i", 0.1474, 0, 0.8544], ["Zn", "4i", 0.3239, 0, 0.8516], ["Zn", "4i", 0.4457, 0, 0.2448]]}}, "values": {"formation_energy_eV_per_atom": -0.346, "energy_above_hull_meV_per_atom": 89, "cohesive_energy_eV_per_atom": 2.86, "band_gap_eV": 0.0, "states_at_fermi_level_per_eV_per_atom": 0.39, "unenhanced_sommerfeld_coefficient_mJ_per_K2_per_mol_of_atoms": 0.93, "density_g_per_cm3": 5.6, "volume_Å3_per_atom": 19.56, "magnetic_order": "none", "dimensions_of_bonding": 3, "is_polar": false, "nearest_neighbours_Å": {"Zn–Zn": 2.59, "Sc–Zn": 2.79, "Y–Zn": 2.99}, "neighbours": {"Y": "11 Zn at 2.99 to 3.65 Å, 3 Sc (1 at 3.50 and 2 at 3.64 Å) and 2 Y at 3.60 and 3.64 Å", "Sc": "8 Zn at 2.79 to 3.00 Å, 2 Sc at 3.17 Å and 3 Y (1 at 3.50 and 2 at 3.64 Å)", "Zn1": "5 Zn (2 at 2.64, 2 at 2.65 and 1 at 3.05 Å), 3 Sc (2 at 2.80 and 1 at 2.96 Å) and 2 Y at 2.99 and 3.00 Å", "Zn2": "4 Zn (1 at 2.59, 2 at 2.65 and 1 at 3.05 Å), 4 Sc (2 at 2.79, 1 at 2.82 and 1 at 2.84 Å) and 2 Y at 3.04 Å", "Zn3": "4 Zn (1 at 2.59, 2 at 2.64 and 1 at 3.03 Å), 1 Sc at 3.00 Å and 4 Y (2 at 3.03 and 2 at 3.33 Å)"}, "lowest_mixture_of_other_formulas": [{"formula": "YZn2", "space_group": "Imma", "share_of_atoms": 0.6, "formation_energy_eV_per_atom": -0.453, "structure_is_by_analogy": true}, {"formula": "ScZn", "space_group": "Pm-3m", "share_of_atoms": 0.4, "formation_energy_eV_per_atom": -0.407, "structure_is_from": "the Materials Project"}], "energy_above_that_mixture_meV_per_atom": 89}, "notes_on_the_results": {"notes": ["DFT reaches this structure both by itself and after a learned potential has taken the relaxation's first steps. No distortion of lower symmetry was looked for, except any that an order of spins or orbitals brings, so the crystal may be unstable against one.", "No lower state came from starting with parallel or opposed spins."]}, "run_times": {"relaxation_and_ground_state": ["The learned potential PET-MAD, first guess at the structure, which DFT may not use (10 atoms): 12 s on 4 vCPUs (AMD EPYC).", "r²SCAN single point, 5 runs (10 atoms): from 15 s (196 k-points, light settings) to 24 s (48 k-points, spin-polarised) on 4 vCPUs (Intel Xeon), summing to 96 s.", "r²SCAN single point, 9 runs: from 6 s (10 atoms, 196 k-points, spin-polarised, light settings) to 33 s (20 atoms, 98 k-points, spin-polarised, light settings) on 16 vCPUs, summing to 2.1 min.", "r²SCAN relaxation, 2 runs (10 atoms): 6 s (80 k-points, 4 steps) and 10 s (216 k-points, 7 steps) on 16 vCPUs (AMD EPYC).", "r²SCAN single point with band energies (10 atoms, 243 k-points, bands at 311 k-points): 10 s on 16 vCPUs (AMD EPYC).", "Together these used 47 vCPU-minutes."]}}